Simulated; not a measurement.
{"formula": "AgSc(SeO4)2", "space_group": "C2/m", "property": "lattice thermal conductivity", "of": {"temperature_K": 600}, "method": {"name": "the phonons' Boltzmann equation with three-phonon, four-phonon and isotope scattering, and wave-like tunnelling between branches, on forces from r²SCAN", "program": "The DFT code, phono3py 4.13 and FourPhonon 1.3, with our own scripts for the force constants", "known_error": "In our tests near 300 K, some in PBEsol, crystals that were too anharmonic for this method or had imaginary modes came out at 0.3 to 4 times the measured value."}, "notes": ["The crystal is taken as perfectly ordered, and any mixing of its elements on one kind of site, as in a solid solution, would usually lower the conductivity, and greatly if their masses differ widely.", "An element's sites are numbered in the order in which the structure lists them.", "Wavevectors q are in the reciprocal axes of the conventional cell.", "The remaining notes are on the crystal's structure and ground state.", "r²SCAN puts Cu's and Ag's filled d levels too high, so such a compound's gap is typically 0.8 to 1.5 eV too narrow, and can close."], "caution": "Some of these results are doubtful; see the notes after them.", "structure": {"cell": {"a": 8.59, "b": 5.611, "c": 7.308, "beta": 91.4}, "sites": [["Ag", "2a", 0, 0, 0], ["Sc", "2c", 0, 0, 0.5], ["Se", "4i", 0.3531, 0, 0.2694], ["O", "4i", 0.233, 0, 0.4414], ["O", "4i", 0.2693, 0, 0.0695], ["O", "8j", 0.0337, 0.2614, 0.7061]], "relaxed_in": "r²SCAN", "starting_structure": "a calculated one, made by putting other elements into a structure from the Materials Project or the Crystallography Open Database and relaxing it with the learned potential PET-OMat"}, "values": {"conductivity_W_per_m_K": null}, "ground_state": {"method": "r²SCAN", "program": "dft", "energy_above_hull_meV_per_atom": 12, "magnetic_order": "none"}, "notes_on_the_results": {"notes": ["The conductivity isn't settled, since at 600 K the calculated widths of its phonons are on average 18.2% of their frequencies, counting none as over 100%, and we trust this perturbation theory only up to 8%. Without four-phonon scattering, whose calculated rates are unsure once they are so high, the mean width would be 8.2%. The fitted force constants give no imaginary phonon.", "The solution itself came to 0.92 W/(m K), as a mean over directions. That and the figures below may be far off, and count as no values. In our tests, crystals that were too anharmonic mostly came out at 0.4 to 0.9 times their measured conductivities, but CuI at 4 times. The force constants were fitted to the forces in 118 randomly displaced supercells, with Born charges found by perturbation theory with r²SCAN.", "By direction, the solution came to 0.95 W/(m K) along a, 1.05 along b and 0.75 along c, and its principal values are 0.72, 0.99 and 1.05. The lowest lies 20° from c.", "The heat capacity is 2.56 MJ/(m³ K). In displacements as large as classical thermal motion's, the cubic forces are 23% of the harmonic ones. The strongest bonds set that figure, which says little of a loosely held atom. Over all the modes, most of which carry little heat, the phonons' widths are on average 18.2% of their frequencies, and would be 8.2% without four-phonon scattering. Four-phonon collisions make 43% of the scattering of those that carry the heat.", "Half of the heat is carried by phonons below 116 cm⁻¹, and nine tenths below 456, in a spectrum that reaches 963 and whose widest gap runs from 502 to 786. Half is carried by free paths of over 0.44 nm, in modes that hold 8.0% of the heat capacity. Half is carried by phonons that are faster than 1.9 km/s, and half by those that live longer than 0.23 ps. These medians follow whichever modes still carry the heat, so more scattering can raise them.", "By frequency, in steps of 100 cm⁻¹ from zero, the shares of the heat are 46, 19, 13, 8, 8, 0, 0, 0 and 3%, with 2% above 900. By branch, counted from the lowest at each wavevector, the first 6 carry 10, 12, 11, 6, 4 and 2%, and the other 30 together 55%.", "These are the 8 modes with the largest shares of the heat on this mesh of 630 wavevectors, each with its number of equivalent wavevectors, its frequency, speed and lifetime, and their joint share: branch 3 at q = (0, 0, 1/7), ×2, 23 cm⁻¹, 3.9 km/s, 3.6 ps, 2.3%; branch 3 at q = (1/5, 0, 0), ×2, 32 cm⁻¹, 4.4 km/s, 2.1 ps, 2.3%; branch 2 at q = (0, 1/9, 0), ×2, 20 cm⁻¹, 3.0 km/s, 4.0 ps, 1.6%; branch 2 at q = (0, 1/9, 1/7), ×4, 21 cm⁻¹, 2.3 km/s, 3.8 ps, 1.6%; branch 2 at q = (1/5, 0, 0), ×2, 18 cm⁻¹, 1.9 km/s, 6.4 ps, 1.3%; branch 2 at q = (0, 0, 1/7), ×2, 17 cm⁻¹, 2.5 km/s, 3.2 ps, 0.9%; branch 1 at q = (0, 1/9, 0), ×2, 12 cm⁻¹, 2.0 km/s, 5.0 ps, 0.9%; branch 1 at q = (1/5, 0, 0), ×2, 14 cm⁻¹, 1.7 km/s, 5.2 ps, 0.8%. The modes nearest Γ also stand for the longer waves that the mesh misses, so their shares, and those of the lowest frequencies, depend on the mesh. The four-phonon rates are sampled at random, so the lifetime and share of a mode that is scattered mostly that way can be far off.", "It would be 37% higher without four-phonon scattering, the same with one isotope of each element, and the same by relaxation times, which treat every collision as resisting the flow. Tunnelling between modes gives 68% of it, or 0.63 W/(m K), which is left out of the shares of the heat above. Our own correction for the longest sound waves, which phono3py's mesh samples poorly, gives 2% of the conductivity. In grains of 100 nm, whose walls scatter every phonon, it is 0.91 W/(m K), or 99% as much. That includes 0.63 W/(m K) of tunnelling, which was calculated again with the walls' scattering added to the modes' widths. Of the heat in those grains, tunnelling aside, half is carried below 121 cm⁻¹ and nine tenths below 458, and the lowest three branches carry 32%. With tunnelling, the conductivity within such a grain is 0.95 W/(m K) along a, 1.05 along b and 0.74 along c. Tunnelling isn't calculated again for the mean values without four-phonon scattering and with one isotope of each element, but is held at 0.63 W/(m K).", "By the fitted force constants, the lowest optical mode at Γ is 39 cm⁻¹, moving the atoms mostly along b, with 73% of its kinetic energy on Ag and 14% on O; and the lowest mode of the waves that double the cell, at the zone-boundary point q = (1, 0, 0), is 23 cm⁻¹, with 57% of its kinetic energy on Ag, 23% on O (12% on O2) and 12% on Se. Under 40 cm⁻¹ the fit can be off by tens of cm⁻¹, and can hide a weak instability. A mode can be low because its atoms are heavy, so these shares needn't show which atom is held most loosely.", "At 600 K its phonons are strongly damped. Heat then also shifts their frequencies, which is left out, and can change the value by a third or more. The widths and the four-phonon share may be too high, and the conductivity too low, since the crystal has stiff bonds, with phonons up to 963 cm⁻¹, and where such bonds swing, as in a molecular ion, this method can overstate four-phonon scattering.", "A separate calculation of its harmonic spectrum, by frozen waves, found no imaginary mode at its own wavevectors."]}, "run_times": {"this_property": ["Drawing of randomly displaced supercells: 1 s on 4 vCPUs (Intel Xeon).", "r²SCAN single point, 76 runs: from 7 s (36 atoms, 6 k-points) to 29 s (48 atoms, 2×2×2 k-mesh) on 4 vCPUs (AMD EPYC), summing to 21 min.", "r²SCAN single point, 46 runs: from 8 s to 14 s (both of those: 60 atoms, 6 k-points) on 16 vCPUs (AMD EPYC), summing to 8.1 min.", "r²SCAN DFPT permittivity and Born charges with their ground state (12 atoms, 96 k-points, further k-points of its own for the field's response): 12 s on 16 vCPUs (AMD EPYC).", "phono3py and FourPhonon, phonon Boltzmann transport with three-phonon scattering and randomly sampled four-phonon processes, after a fit of force constants to given forces (12 atoms, 630 three-phonon q-points): 5.1 min on 16 vCPUs (AMD EPYC).", "Together these used 5.0 vCPU-hours."]}}